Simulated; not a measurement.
{"formula": "Zn2P2S6", "space_group": "C2/m", "property": "relaxed structure and ground state", "method": {"name": "RPBE", "program": "dft", "in_general": "The crystal is relaxed with density functional theory in a plane-wave PAW code, using RPBE, a GGA functional, with spin. DFT starts from a learned potential's guess (PET-MAD or PET-OMat) where that lies near the starting structure, and from the starting structure too where the guess goes far. A few collinear magnetic orders are tried wherever a moment survives, and the relaxation keeps the starting symmetry unless such an order lowers it. All this is at 0 K, for perfectly ordered crystals, without zero-point energy, spin–orbit coupling, a Hubbard U or long-range dispersion forces."}, "notes": ["Its formula, as written here, counts as 2 formula units."], "values": {"volume_Å3_per_atom": 26.57, "density_g_per_cm3": 2.41, "formation_energy_eV_per_atom": -0.371, "band_gap_eV": 1.99, "least_direct_gap_eV": 2.41, "magnetic_order": "none"}, "structure": {"cell": {"a": 6.094, "b": 10.556, "c": 8.575, "beta": 105.55}, "sites": [["Zn", "4g", 0, 0.1667, 0], ["P", "4i", 0.4491, 0, 0.8655], ["S", "4i", 0.2482, 0, 0.1973], ["S", "8j", 0.2377, 0.3368, 0.1972]], "relaxed_in": "RPBE", "starting_structure": "a calculated one from the Materials Project", "before_relaxation": {"space_group": "C2/m", "cell": {"a": 6.011, "b": 10.41, "c": 7.493, "beta": 105.37}, "sites": [["Zn", "4g", 0, 0.167, 0], ["P", "4i", 0.4493, 0, 0.847], ["S", "4i", 0.245, 0, 0.2236], ["S", "8j", 0.2384, 0.3355, 0.2238]]}}, "notes_on_the_results": {"notes": ["Relaxed Zn₂P₂S₆ (its formula unit is taken as ZnPS₃): space group C2/m, 10 atoms in the primitive cell, 26.57 Å³ per atom, 2.41 g/cm³", "Neighbours: Zn has 6 S at 2.62 Å [ZnS₆ octahedron, angles 85 to 96°]. P has 3 S at 2.06 Å and 1 P at 2.22 Å. S1 has 1 P at 2.06 Å and 2 Zn at 2.62 Å. S2 has 1 P at 2.06 Å and 2 Zn at 2.62 Å. The shortest Zn–Zn distance is 3.52 Å.", "The strongest bonds, judged by their lengths, form layers, and the shortest contact between those is S–S at 5.27 Å.", "Formation energy: −0.371 eV per atom, from hcp Zn (space group P6_3/mmc), black P (space group Cmce; measured enthalpies usually start from red P or else from white P, which lies higher) and orthorhombic S₈ (space group Fddd).", "Magnetism: no moments survive from a start with parallel spins.", "Band gap (RPBE): 1.99 eV, indirect, from a point near k = (0.33, 1, −0.33) to Γ. The least direct gap is 2.41 eV, at Γ. Here k is in the reciprocal axes of the conventional cell."]}, "run_times": {"this_calculation": ["RPBE single point (10 atoms, 48 k-points, spin-polarised): 9 s on 4 vCPUs (AMD EPYC).", "RPBE relaxation, 2 runs (10 atoms): 5 s (40 k-points, 2 steps) and 35 s (48 k-points, 13 steps) on 4 vCPUs (AMD EPYC).", "RPBE relaxation (10 atoms, 144 k-points, 2 steps): 6 s on 16 vCPUs (AMD EPYC).", "RPBE single point with band energies, 2 runs (10 atoms, 40 k-points): 5 s (bands at 17 k-points) and 8 s (bands at 65 k-points) on 4 vCPUs (AMD EPYC).", "Together these used 5.7 vCPU-minutes."]}}